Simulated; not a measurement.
{"formula": "PdS", "space_group": "P4_2/m", "property": "point defect", "of": {"defect": "Nd on Pd's site", "site": ["Pd", "4j", 0.4681, 0.2573, 0]}, "method": {"name": "r²SCAN supercell at one k-point, searched from several starting structures in PBEsol, corrected for its size, and set against HSE06's band edges, with the 4f electrons of Nd held in the core, as many as Nd³⁺ has", "program": "VASP 6.6.1, with our DFT code for the band edges and the permittivity, and pydefect 0.10.1 for the correction", "known_error": "This sort of defect wasn't checked systematically, but donors' levels deeper than 0.1 eV were 0.4 eV from measured ones on average, and anion vacancies' 0.6 eV; any level at which the 4f shell of Nd gains or loses an electron is missing, and so is any charge that needs one; formation energies were 0.5 eV off for Schottky and Frenkel pairs, nearly all in halides, and a like calculation of neutral oxygen vacancies was 0.8 eV off."}, "notes": ["A DX centre isn't ruled out, since the search has missed that deep state of charge −1 in other such donors. Only the nearest neighbours are listed, so longer bonds may be left out."], "caution": "Some of these results are doubtful; see the notes after them.", "values": {"host_band_gap_eV": 0.85, "stable_charges": [1, 0], "transition_levels": [{"charges": "+1/0", "above_valence_band_eV": 0.83, "below_conduction_band_eV": 0.02, "kind": "shallow donor"}], "formation_energy_with_fermi_level_at_valence_band_top_eV": {"+1": 0.4, "0": 1.24}, "formation_energy_with_fermi_level_in_mid_gap_eV": 0.83, "growth_for_these_energies": {"favours_the_defect": "most", "chemical_potentials_from_elements_at_0_K_eV": {"Nd": -4.9, "Pd": -0.08}, "in_equilibrium_with": ["solid NdPd₃S₄ from the Materials Project"]}}, "structure": {"cell": {"a": 6.474, "c": 6.636}, "sites": [["Pd", "2c", 0, 0.5, 0], ["Pd", "2e", 0, 0, 0.25], ["Pd", "4j", 0.4681, 0.2573, 0], ["S", "8k", 0.193, 0.3079, 0.2287]], "relaxed_in": "r²SCAN", "starting_structure": "a measured one from the Crystallography Open Database"}, "ground_state": {"method": "r²SCAN", "program": "our DFT code", "energy_above_hull_meV_per_atom": 0, "magnetic_order": "none"}, "notes_on_the_results": {"notes": ["Charges from +1 to −1 were calculated, in a supercell of 64 atoms whose images lie 11.3 Å apart. There, at one mean-value k-point, away from Γ, VASP relaxed ten defect structures with PBEsol, and then, with r²SCAN, the best at each charge that the defect held. A relaxation stops, often at its first step in the second functional, once it is predicted to gain under 4 meV more in the first or 8 meV in the second, and that gain is counted. One that runs out of steps may have up to 50 meV left. The size correction (after Kumagai and Oba) uses a static permittivity of 18 to 20 by axis, from our DFT code's perturbation theory with r²SCAN. That functional gives this crystal a direct gap of only 0.29 eV, so the permittivity is a rough one, from a coarse k-mesh that avoids the points of high symmetry. Of three sites it is on the one that is lowest at a charge of +1, by 0.03 and 0.29 eV in PBEsol. Its other charges were started only there, and on another site its levels may differ.", "Aligned by the mean electrostatic potential, HSE06's valence-band top lies 0.56 eV below r²SCAN's, and its conduction-band bottom 0.14 eV above r²SCAN's, whose gap is 0.15 eV with the supercell's settings. Unless it is said below, a deep level stays put while those edges move, so its depth changes by that edge's shift.", "The level (+1/0) is shallow: no deeper state of its electron was found by a search that began in PBEsol, and a hydrogen-like model with a calculated band mass of 0.41 free-electron masses binds it by roughly 0.016 eV.", "At a charge of +1, it has 6 S at 2.69 to 3.22 Å and 2 Pd at 2.72 to 3.26 Å, where Pd had 4 S at 2.36 Å, and lies 0.8 Å off the site.", "The 4f electrons of Nd are held in the core, so any band edge, level or trapping that they would bring is left out. This method can miss carriers that trap themselves on low-spin Co in its oxides, so it may miss one on Pd here, and a shallow level may in truth be deep.", "The remaining notes are on the crystal's structure and ground state.", "In r²SCAN, a gap as narrow as this crystal's is often half the real one, or less."]}, "run_times": {"this_property": ["Our DFT code, r²SCAN single point (16 atoms, 36 k-points): 7 s on 4 vCPUs (Intel Xeon 6975P-C).", "Our DFT code, HSE06 single point with band energies (16 atoms, 54 k-points, bands at 4 k-points): 82 s on 16 vCPUs (AMD EPYC).", "Our DFT code, HSE06 single point (16 atoms, 54 k-points): 77 s on 16 vCPUs (Intel Xeon).", "Our DFT code, r²SCAN single point with band energies (16 atoms, 5×5×5 k-mesh, bands at 4 k-points): 16 s on 4 vCPUs (Intel Xeon Platinum 8488C).", "Our DFT code, r²SCAN DFPT permittivity and Born charges with their ground state (16 atoms, 32 k-points): 11 min on 4 vCPUs (Intel Xeon Platinum 8488C).", "Our DFT code, r²SCAN DFPT Γ-point phonons with their ground state (16 atoms, 32 k-points): 68 min on 4 vCPUs (Intel Xeon Platinum 8259CL).", "pydefect, finite-size charge corrections, 9 runs: 2 to 4 s each on 4 vCPUs, summing to 28 s.", "Its runs, timed or not, include those on the perfect crystal, and any on an element, but not those behind its hull of competing phases."]}}